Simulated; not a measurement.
{"material": "A free film of non-polar orthorhombic (Pbcn) HfO2 with (111) faces, 2 layers of cations thick, at its crystal's own lattice, bare", "series": ["A free film of HfO2 with faces that come from the fluorite cube's {111}, 2 layers of cations thick, at its crystal's own lattice, bare. What changes is the phase and its face.", "A free film of non-polar orthorhombic (Pbcn) HfO2 with (111) faces, at its crystal's own lattice, bare. What changes is the thickness.", "A free film of a compound in the phase non-polar orthorhombic (Pbcn) with (111) faces, 2 layers of cations thick, at its crystal's own lattice, bare. What changes is the compound."], "method": "Plane-wave PAW DFT in VASP 6.6.1, with static nuclei and a 600 eV cutoff, on a neutral periodic film of Hf8O16 with 14 Å of vacuum and a dipole correction. It was cut from the crystal's r²SCAN+rVV10 structure (indexed on a cell of 4.899, 5.708 and 5.204 Å at 90.0°, 90.0° and 90.0°), with a face of 7.148 × 7.523 Å at 116.5°. Energies are on a 1×2 k-mesh that is shifted off Γ. Levels are on a 2×2 one with Γ, which can miss a band's edge, and so are HSE06's energies, as differences from r²SCAN+rVV10's. One-shot HSE06 is HSE06's energy and levels on r²SCAN+rVV10's orbitals, without self-consistency. There is no vibrational energy, substrate or electrode. The learned potential PET-MAD, with an electrostatic term of ours, relaxed 272 arrangements of a face on 1 cut between the layers of cations, with the inside held, and then 10 whole films. It also relaxed 15 starts made from the forms that like films take at another thickness or strain, in a smaller cell or in a like compound. With steps from PET-MAD, r²SCAN+rVV10 relaxed 3 structures, and this is the lowest that keeps the phase. The others ended -0.59 and -0.59 eV from it. No larger cell was searched, and no other phase unless this film or a like one fell into it. Every atom was free, with no symmetry. The other functionals' values are single points on that structure and on its crystal's. By our own marks, a film keeps its phase if at most a twentieth of its middle layers' bonds break, as few are new, and as vectors they lie within 0.35 Å of the crystal's on average. A bond that moves by over 1.2 Å counts as broken.", "known_errors": ["r²SCAN+rVV10's bare surface energies, as means over Wulff shapes, against 17 measured on oxides, nearly all by calorimetry on powders: 28% off on average (our mark is 25%), and 7 are too large in size; the changes between them are 79% off (mark 50%), and 37 of 49 go the right way. This missed our marks. The measurements disagree too: monoclinic ZrO2 has 3.45 J/m² by its heat of solution (Radha et al., 2009), and 1.93 by that of adsorbing water (Drazin and Castro, 2015).", "r²SCAN+rVV10's shifts of the outer atoms, against 18 from diffraction on TiO2, Al2O3, MgO and ZnO: 64% off on average (our mark is 40%), and 12 are too large in size; 16 of 18 have the right sign. This missed our marks.", "The crystals' ionisation energies in HSE06, one-shot or self-consistent, against 9 from photoemission on oxides and GaN: 7% off on average (our mark is 10%), and 3 are too large in size; the changes between them are 71% off (mark 50%), and 24 of 27 go the right way. This missed our marks.", "A search with twice the effort, from another seed, found a lower form, by over 0.02 J/m², in 0 of 40 bare films that keep their phase. The largest gain was 0.00 J/m², or 0% of their mean surface energy.", "The records give the forms so found, but a film with no such start may have missed as much.", "In PBEsol, Quantum ESPRESSO's energies for each area differ from VASP's by 1.1% on average, in 82 of our bare films.", "On average over the 348 of our bare HfO2 films that had both, one-shot HSE06 differs from self-consistent HSE06 by 0.3% in the energy for each area, +0.05 eV (+0.6%) in the ionisation energy and +0.13 eV (+2.5%) in the gap.", "Another code, our DFT code, with its own PAW files, puts the polar, antipolar and tetragonal crystals' r²SCAN+rVV10 energies over the monoclinic's within 2.1 meV per cation of VASP's, and within 3.5%."], "doubts": ["Some of these results are doubtful; see the notes after them."], "thickness_at_the_crystal's_density_nm": 0.61, "r²SCAN+rVV10_phase": "Of the 30 bonds that its middle has as cut, it has broken 0, and it has made 0 new. As vectors they lie 0.23 Å from the crystal's. The coordination there is 4.8. So it keeps its phase. It is only metastable, as another film that was found lies 0.59 eV a cell (74 meV per cation) lower in r²SCAN+rVV10, at the same lattice. Of the 30 bonds that that one's middle has as cut, it has broken 0, and it has made 4 new. As vectors they lie 0.45 Å from the crystal's. The coordination there is 5.5. So it has left its phase, as it was cut.", "energies": {"about": "The film's energy over that of its crystal, for the area of its two faces, so it's their mean.", "surface_energy_J_per_m2": {"r²SCAN+rVV10": 1.669, "r²SCAN": 1.462, "PBEsol": 1.346, "LDA": 1.55, "one-shot HSE06": 1.333, "HSE06": 1.329, "spread_as_percent_of_the_main_value": 20}, "the_compound's_usual_phase": "monoclinic (P2₁/c)", "the_film's_energy_over_that_phase's_crystal_meV_per_cation": {"r²SCAN+rVV10": 1373.5, "r²SCAN": 1190.6, "PBEsol": 1143.3, "LDA": 1348.4, "one-shot HSE06": 1066.5, "HSE06": 1063.3}, "its_own_crystal's_part_of_that_meV_per_cation": {"r²SCAN+rVV10": 120.4, "r²SCAN": 92.7, "PBEsol": 133.1, "LDA": 184.9, "one-shot HSE06": 65.4, "HSE06": 65.5}}, "r²SCAN+rVV10_stress": {"about": "The film's stress beyond its crystal's, as the mean of its two faces. It's positive where a face would shrink, and x is along the cell's first axis.", "surface_stress_N_per_m": {"xx": 1.75, "yy": 2.05, "xy": -0.62}}, "levels_eV": {"the_top's_vacuum_over_the_bottom's": {"r²SCAN+rVV10": 0.0, "r²SCAN": 0.0, "PBEsol": 0.0, "LDA": 0.0, "HSE06": 0.0}, "about_the_edges": "Against the vacuum beside each face. The film's own edges are its last filled and first empty levels, wherever in the film they lie. The crystal's edges are those of the bulk, placed by the mean potential at the middle layers' cations, so they leave out surface states and confinement.", "the_film's_own_edges": {"r²SCAN+rVV10": {"top": {"ionisation_energy": 7.09, "electron_affinity": 2.71}, "bottom": {"ionisation_energy": 7.09, "electron_affinity": 2.71}, "gap": 4.38}, "one-shot HSE06": {"top": {"ionisation_energy": 7.84, "electron_affinity": 2.37}, "bottom": {"ionisation_energy": 7.84, "electron_affinity": 2.37}, "gap": 5.47}, "HSE06": {"top": {"ionisation_energy": 7.8, "electron_affinity": 2.47}, "bottom": {"ionisation_energy": 7.8, "electron_affinity": 2.47}, "gap": 5.34}}, "the_crystal's_edges": {"r²SCAN+rVV10": {"top": {"ionisation_energy": 7.46, "electron_affinity": 2.08}, "bottom": {"ionisation_energy": 7.46, "electron_affinity": 2.08}, "gap": 5.39}, "one-shot HSE06": {"top": {"ionisation_energy": 8.2, "electron_affinity": 1.61}, "bottom": {"ionisation_energy": 8.2, "electron_affinity": 1.61}, "gap": 6.59}, "HSE06": {"top": {"ionisation_energy": 8.19, "electron_affinity": 1.71}, "bottom": {"ionisation_energy": 8.19, "electron_affinity": 1.71}, "gap": 6.48}}}, "r²SCAN+rVV10_structure": {"about": "Coordinations are Hoppe's effective ones, with their weighted bond lengths. An anion's charge is Bader's, with its hydrogens'. A face's anions are those down to 1.2 Å under its outer layer of cations.", "space_group_within_0.05_A": "P-1", "its_cut_leaves_two_like_faces": true, "the_crystal": {"coordination": 5.9, "bond_A": 2.081, "bader_charge_e": 2.67, "anions": ["8 O on 3 cations at 2.09 Å, -1.33 e"]}, "layers_of_cations_from_the_top": {"coordination": [4.8, 4.8], "bond_A": [2.042, 2.042], "bader_charge_e": [2.61, 2.61]}, "spacings_between_them_A": [3.009], "their_changes_from_the_crystal's_percent": [-0.5], "each_face's_anions_and_any_foreign_ones_inside": {"top": ["3 O on 2 cations at 1.97 Å, -1.26 e", "4 O on 3 cations at 2.12 Å, -1.34 e"], "bottom": ["3 O on 2 cations at 1.97 Å, -1.26 e", "4 O on 3 cations at 2.12 Å, -1.34 e"]}, "cell_A": [[7.148, 0.0, 0.0], [-3.358, 6.731, 0.0], [0.0, 0.0, 19.3]], "fractional_positions": {"O": "0.4283 0.9438 0.6381; 0.0430 0.9738 0.6265; 0.8788 0.2818 0.6199; 0.4558 0.3470 0.5934; 0.2613 0.5699 0.5785; 0.8533 0.6294 0.5411; 0.6797 0.9339 0.5290; 0.2986 0.9736 0.5122; 0.0800 0.2177 0.4878; 0.6989 0.2574 0.4710; 0.5254 0.5620 0.4588; 0.1173 0.6215 0.4214; 0.9228 0.8443 0.4066; 0.4998 0.9096 0.3801; 0.3356 0.2175 0.3735; 0.9503 0.2476 0.3619", "Hf": "0.1599 0.7970 0.5909; 0.1221 0.2439 0.5894; 0.6045 0.1621 0.5749; 0.5634 0.6471 0.5565; 0.8152 0.5443 0.4434; 0.7741 0.0293 0.4251; 0.2564 0.9475 0.4105; 0.2187 0.3943 0.4091"}}, "notes_on_the_results": {"doubts": ["No barrier towards the lower film was calculated, so this one may only rest on a shoulder on the way there."]}, "run_times": ["a crystal's r²SCAN+rVV10 relaxation in VASP, with steps from PET-MAD, 3 runs (12 to 24 atoms): 415 to 482 s each on 16 vCPUs (AMD EPYC).", "a search of the faces with the learned potential PET-MAD, 2 runs (24 atoms): 110 to 151 s each on 16 vCPUs (AMD EPYC).", "a film's r²SCAN+rVV10 relaxation in VASP, with steps from PET-MAD, 3 runs (24 atoms): 197 to 780 s each on 16 vCPUs (AMD EPYC, Intel Xeon).", "relaxations with the learned potential PET-MAD, 2 runs (24 atoms): 40 to 42 s each on 8 vCPUs (AMD EPYC, Intel Xeon).", "a film's single points in VASP, in r²SCAN+rVV10, r²SCAN, PBEsol and the LDA, with Bader's charges by critic2 (24 atoms): 275 s on 16 vCPUs (AMD EPYC).", "a film's one-shot HSE06 single point in VASP, after one in r²SCAN+rVV10 (24 atoms): 305 s on 16 vCPUs (AMD EPYC).", "a film's HSE06 single point in VASP, after one in r²SCAN+rVV10 (24 atoms): 1,173 s on 16 vCPUs (AMD EPYC).", "a crystal's single points in VASP, in r²SCAN+rVV10, r²SCAN, PBEsol and the LDA, with Bader's charges by critic2 (12 atoms): 211 s on 8 vCPUs (AMD EPYC).", "a crystal's one-shot HSE06 single point in VASP, after one in r²SCAN+rVV10, 3 runs (12 atoms): 135 to 242 s each on 8 vCPUs (AMD EPYC).", "a crystal's HSE06 single point in VASP, after one in r²SCAN+rVV10, 3 runs (12 atoms): 583 to 1,277 s each on 32 vCPUs (AMD EPYC).", "a crystal's single points in VASP, in r²SCAN+rVV10, r²SCAN, PBEsol and the LDA, with Bader's charges by critic2, 2 runs (12 atoms): 176 to 228 s each on 16 vCPUs (AMD EPYC).", "a crystal's r²SCAN+rVV10 relaxation in VASP, with steps from PET-MAD, 6 runs (12 atoms): 264 to 519 s each on 8 vCPUs (AMD EPYC)."]}